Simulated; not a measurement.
{"formula": "CdIn2Se2S2", "space_group": "C2", "property": "relaxed structure and formation energy", "method": {"name": "r²SCAN+rVV10", "program": "dft"}, "notes": ["A learned potential took the relaxation's first steps, and DFT finished it. No distortion of lower symmetry was looked for, except any that an order of spins or orbitals brings, so the crystal may be unstable against one.", "The hull is built from a list of measured and predicted phases of these elements, in the same method. Most of those were relaxed by a learned potential and then loosely by DFT, which in a few left the potential's cell as it was.", "A label such as In1 counts that element's sites, in the structure's order.", "The formation energy is relative to hcp Cd, fcc In, trigonal Se and orthorhombic S₈.", "The gap in r²SCAN+rVV10 is typically 20 to 30% too narrow, by our tests."], "structure": {"cell": {"a": 8.121, "b": 11.287, "c": 5.755, "beta": 134.17}, "sites": [["Cd", "2a", 0, 0, 0], ["In", "2a", 0, 0.4969, 0], ["In", "2b", 0, 0.7425, 0.5], ["Se", "4c", 0.2211, 0.3566, 0.4946], ["S", "4c", 0.2478, 0.1293, 0.9826]], "relaxed_in": "r²SCAN+rVV10", "before_relaxation": {"source": "a calculated one from the Open Quantum Materials Database", "space_group": "C2", "cell": {"a": 8.233, "b": 11.344, "c": 5.853, "beta": 133.87}, "sites": [["Cd", "2a", 0, 0, 0], ["In", "2a", 0, 0.4986, 0], ["In", "2b", 0, 0.7432, 0.5], ["Se", "4c", 0.2199, 0.3578, 0.4937], ["S", "4c", 0.2487, 0.1312, 0.9853]]}}, "values": {"formation_energy_eV_per_atom": -0.735, "energy_above_hull_meV_per_atom": 32, "cohesive_energy_eV_per_atom": 3.33, "band_gap_eV": 1.62, "gap_is_direct": true, "least_direct_gap_eV": 1.62, "density_g_per_cm3": 4.95, "volume_Å3_per_atom": 27.03, "magnetic_order": "none", "dimensions_of_bonding": 3, "is_polar": true, "nearest_neighbours_Å": {"In–S": 2.48, "Cd–S": 2.54, "In–Se": 2.59}, "neighbours": {"Cd": "2 S at 2.54 Å and 2 Se at 2.65 Å [CdS₂Se₂ tetrahedron, angles 105 to 114°]", "In1": "2 S at 2.48 Å and 2 Se at 2.59 Å [InS₂Se₂ tetrahedron, angles 105 to 114°]", "In2": "2 S at 2.49 Å and 2 Se at 2.59 Å [InS₂Se₂ tetrahedron, angles 105 to 120°]", "Se": "2 In at 2.59 Å and 1 Cd at 2.65 Å", "S": "2 In at 2.48 and 2.49 Å and 1 Cd at 2.54 Å"}, "shortest_distances_of_other_pairs_Å": {"In–In": 4.0, "Cd–In": 4.0}, "lowest_mixture_of_other_formulas": [{"formula": "CdIn2S4", "space_group": "Fd-3m", "share_of_atoms": 0.5, "formation_energy_eV_per_atom": -0.819, "structure_is_from": "the Materials Project"}, {"formula": "CdIn2Se4", "space_group": "I-4", "share_of_atoms": 0.5, "formation_energy_eV_per_atom": -0.714, "structure_is_from": "the Materials Project"}], "energy_above_that_mixture_meV_per_atom": 32}, "measured": ["Measured on CdIn2Se2S2 (phase not stated): band gap 1.95 eV (298 K)."], "notes_on_the_results": {"notes": ["Through its 2 Se and 2 S, Cd shares corners with 8 In. Through its 2 Se and 2 S, each In shares corners with 4 Cd and 4 In (In–S/Se–In 104 to 107°).", "Another structure of this formula, one from the Materials Project in space group F-43m, lies 16 meV per atom below the crystal. That structure has a formation energy of −0.751 eV per atom and 24.7 Å³ per atom, and is listed with 14 atoms in its primitive cell. On its own mesh of k-points, that structure's gap is 1.2 eV in r²SCAN+rVV10.", "No moments survive from a start with parallel spins.", "The band gap is direct, at Γ."], "on_the_method": {"known_error": "On compounds with a large volume per atom in our tests, it missed measured formation enthalpies by 0.06 eV per atom and volumes by 1.7% on average. Its competing phases and elements may have used any of our builds. Put on one zero, their energies agreed within 0.13 meV per atom in nine of ten, but about one magnetic run in fifty ended in another state."}}, "run_times": {"relaxation_and_ground_state": ["The learned potential PET-MAD, first guess at the structure, which DFT may not use (7 atoms): 10 s on 4 vCPUs (Intel Xeon).", "r²SCAN+rVV10 single point, 2 runs (7 atoms): 14 s (200 k-points) and 29 s (48 k-points, spin-polarised) on 4 vCPUs.", "r²SCAN+rVV10 relaxation (7 atoms, 48 k-points, 7 steps): 14 s on 4 vCPUs (AMD EPYC).", "r²SCAN+rVV10 single point with band energies (7 atoms, 48 k-points, bands at 109 k-points): 6 s on 16 vCPUs (AMD EPYC).", "r²SCAN+rVV10 single point with band energies (7 atoms, 48 k-points, bands at 5 k-points): 8 s on 4 vCPUs (Intel Xeon).", "Together these used 6.6 vCPU-minutes."]}}